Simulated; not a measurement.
{"step": "C• + H₂ → C–H + H", "site": "a dangling bond on C, backed by three Si (a C adatom over a second-layer C)", "place": "0.5 Å into the amorphous SiO₂ from interface 1, the Si face, (0001), of 4H-SiC under SiO₂", "stack": "SiO₂ on the polar faces of 4H-SiC", "series": ["a molecule that passivates one dangling bond and frees an H atom (at H182, a dangling bond on C, backed by three Si (a C adatom over a second-layer C)) in a stack of SiO₂ on the polar faces of 4H-SiC, by the molecule", "the step X• + H₂ → X–H + H (X is the site's own atom), at the dangling bonds in a stack of SiO₂ on the polar faces of 4H-SiC"], "model": "The clean cell has 282 atoms and is 11.1 × 11.1 Å in the plane. It repeats 15 Å of 4H-SiC and 11 Å of amorphous SiO₂, with no vacuum. In the plane the 4H-SiC has r²SCAN's lattice constant (a = 3.078 Å). The film is one small, fully bonded network of about 2.2 g/cm³, which stands in for the glass. Interface 1 has 11 Si–O bonds to the film, with one C adatom on three Si. Interface 2 has eight C–Si and three C–O bonds to the film. The cell is one of 48 networks that were annealed by switching bonds under a model of springs, with eight H atoms on chosen sorts of site. The learned potential PET-MAD relaxed the lowest, and r²SCAN chose among eight for a low energy, a clean gap, a small field in the channel and a usual density. The cell was aged until 47 anneals and pushes with PET-MAD proposed nothing that r²SCAN put 0.01 eV lower. r²SCAN then relaxed its atoms and its period. A real interface has many local structures, and this is only one.", "method": "Plane-wave PAW DFT in our DFT code, with waves that fade out about a cutoff of 510 eV and end at 561, the one k-point (¼, ¼, ¼) and 0.01 eV of Gaussian smearing. A model of springs sketched routes for this step, with its possible partners and the sides from which they meet. A learned potential followed those, and proposed 2 routes. The meta-GGA r²SCAN took a single point at each one's top, and relaxed the ends of each, with all atoms free in a fixed lattice. It ran a climbing-image nudged elastic band of five inner images on 2 of them, and the one with about the lowest top is given, with a preference for the named bonds and for low ends. The screened hybrid HSE06 then relaxed that route's ends and band again. The values in the double range-separated hybrid HISS and the long-range corrected hybrid LC-ωPBE are single points on HSE06's structures. The values in r²SCAN+rVV10 and the GGA RPBE are single points on r²SCAN's structures. The periodic images of each stage's fitted dipole are removed by this study's own model of layered dielectrics. Every functional's start, top and end were solved with a search for lower electronic states. This is one step at one site of one model, and another mechanism can be lower. The energies have no vibrations, tunnelling or temperature.", "known_errors": "Against 10 measured activation energies of H₂'s reaction with dangling bonds and of the H's loss, with zero-point terms, HSE06 was 0.35 eV off on average (16% of their size). That missed our marks, but beat predicting no change between like cases. The others' mean misses were: HISS 0.36 eV (17%), r²SCAN 0.39 eV (18%). At the Si and Ge of a channel, its barriers counted from H₂ in the gas were on average 0.33 eV too low (21%), and its energies to free an H atom 0.48 eV too high (18%). Some of the measured barriers count from H₂ dissolved in the oxide, which could move that first error by 0.1 eV (6%) either way. Those are all in Si, SiGe, SiC or SiO₂, and no other material's, passivant's or step's energy was checked. In 162 cases drawn at random, a wider search from another seed found a top over 0.1 eV lower in r²SCAN for 11, by up to 1.05 eV (65% of its barrier). In 124 cases, VASP's r²SCAN barrier on the same structures differed by 0.01 eV on average (0.9%). A site alone was relaxed once from the clean stack's structure, with no search for lower forms. ", "notes": ["In HSE06 and r²SCAN the H that is given off ends bonded to Si178, and not as a free atom."], "conventions": "The reaction energy is the end's less the start's. Each is this route's own local minimum, with the reactants or the products side by side, and their lowest form can lie well under it. Atoms keep their numbers in the clean stack, but for added ones and the site's own H, which follow those, and z runs across the layers. Each near atom is given in one periodic image, so a bond may cross the cell's edge. An IAO charge is an atom's charge in our DFT code's intrinsic atomic orbitals.", "bonds_in_HSE06": {"broken": ["Si178–C181", "H283–H284"], "formed": ["Si178–H284", "C181–H283"]}, "barrier_eV": {"HSE06": 0.54, "HISS": 0.64, "LC-ωPBE": 0.68, "r²SCAN": 0.56, "r²SCAN+rVV10": 0.56, "RPBE": 0.52}, "reverse_barrier_eV": {"HSE06": 2.71, "HISS": 3.03, "LC-ωPBE": 3.09, "r²SCAN": 2.71, "r²SCAN+rVV10": 2.69, "RPBE": 2.37}, "reaction_energy_eV": {"HSE06": -2.18, "HISS": -2.39, "LC-ωPBE": -2.41, "r²SCAN": -2.15, "r²SCAN+rVV10": -2.13, "RPBE": -1.85}, "eV over the neutral dangling bond alone and H₂ in the gas": {"start": {"HSE06": 0.11, "HISS": 0.07, "LC-ωPBE": 0.11, "r²SCAN": 0.05, "r²SCAN+rVV10": -0.05, "RPBE": 0.31}, "top": {"HSE06": 0.65, "HISS": 0.71, "LC-ωPBE": 0.78, "r²SCAN": 0.61, "r²SCAN+rVV10": 0.51, "RPBE": 0.84}, "end": {"HSE06": -2.07, "HISS": -2.32, "LC-ωPBE": -2.3, "r²SCAN": -2.09, "r²SCAN+rVV10": -2.18, "RPBE": -1.53}}, "eV over the neutral passivated site alone and a free H atom": {"start": {"HSE06": 0.23, "HISS": 0.24, "LC-ωPBE": 0.3, "r²SCAN": -0.03, "r²SCAN+rVV10": -0.1, "RPBE": 0.19}, "top": {"HSE06": 0.77, "HISS": 0.88, "LC-ωPBE": 0.97, "r²SCAN": 0.53, "r²SCAN+rVV10": 0.46, "RPBE": 0.71}, "end": {"HSE06": -1.94, "HISS": -2.15, "LC-ωPBE": -2.11, "r²SCAN": -2.18, "r²SCAN+rVV10": -2.23, "RPBE": -1.66}}, "reaction_energy_between_the_separated_parts_eV": {"HSE06": -0.12, "HISS": -0.17, "LC-ωPBE": -0.19, "r²SCAN": 0.09, "r²SCAN+rVV10": 0.05, "RPBE": 0.13}, "agreement_of_the_functionals": {"spread_of_the_barrier": "0.16 eV, or 30% of HSE06's barrier", "all_give_the_reaction_energy_one_sign": true}, "paths": {"HSE06": {"distance_along_it_angstrom": [0.0, 1.16, 2.49, 3.42, 4.41, 5.31, 6.32], "uncorrected_energy_eV": [0.0, 0.08, 0.54, -0.11, -0.2, -1.43, -2.18], "lengths_angstrom": {"Si178–C181": [1.99, 1.99, 1.96, 2.0, 2.01, 2.45, 3.01], "Si178–H284": [3.23, 3.4, 3.19, 3.17, 2.42, 1.54, 1.48], "C181–H283": [2.78, 2.26, 1.38, 1.09, 1.09, 1.08, 1.08], "H283–H284": [0.74, 0.75, 0.9, 2.07, 2.38, 2.34, 2.69]}}, "r²SCAN": {"distance_along_it_angstrom": [0.0, 1.26, 2.63, 3.59, 4.46, 5.4, 6.24], "uncorrected_energy_eV": [0.0, 0.09, 0.56, -0.01, -0.15, -1.68, -2.15], "lengths_angstrom": {"Si178–C181": [1.99, 1.99, 1.96, 2.0, 2.04, 2.63, 3.02], "Si178–H284": [3.23, 3.35, 3.18, 3.12, 2.34, 1.52, 1.48], "C181–H283": [2.78, 2.32, 1.36, 1.09, 1.09, 1.08, 1.08], "H283–H284": [0.74, 0.74, 0.91, 2.1, 2.29, 2.36, 2.69]}}}, "hydrogen's_vibrations_in_r²SCAN": {"moving_atoms_with_all_others_held": ["H283", "H284"], "harmonic_modes_per_cm": {"start": [243, 285, 320, 362, 387, 4408], "top": ["1091i", 239, 528, 998, 1093, 1706], "end": [498, 766, 797, 936, 2171, 3107], "H₂ in the gas": [4437]}, "zero_point_energy_to_add_eV": {"barrier": {"H": -0.089, "D": -0.063}, "top_over_H₂_in_the_gas": {"H": 0.01, "D": 0.01}, "reverse_barrier": {"H": -0.23, "D": -0.163}, "reaction_energy": {"H": 0.141, "D": 0.1}}}, "rates": {"about": "Estimates as (kT/h) exp(−barrier/kT), with any zero-point term above, and with no entropy or tunnelling. They are for atoms that already lie as at that end, so the supply of a reactant isn't in them. A barrier under 0.15 eV has none, nor has a path with no top between its ends, or an end that is held or that lies over a dip. The isotope ratio is from the harmonic partition functions of the modes above. An error of 0.1 eV is a factor of 18 at 125 °C, and of 6 at 400 °C.", "forward at 125 °C": {"log10_per_second": {"HSE06": 7.2, "HISS": 5.9, "LC-ωPBE": 5.4, "r²SCAN": 7.0, "r²SCAN+rVV10": 7.0, "RPBE": 7.5}, "spread_in_decades": 2.1, "rate_over_that_with_D_for_every_moving_H": 3.7}, "forward at 400 °C": {"log10_per_second": {"HSE06": 9.8, "HISS": 9.0, "LC-ωPBE": 8.7, "r²SCAN": 9.6, "r²SCAN+rVV10": 9.6, "RPBE": 9.9}, "spread_in_decades": 1.2, "rate_over_that_with_D_for_every_moving_H": 2.6}, "reverse at 125 °C": {"log10_per_second": {"HSE06": -18.5, "HISS": -22.5, "LC-ωPBE": -23.3, "r²SCAN": -18.5, "r²SCAN+rVV10": -18.2, "RPBE": -14.2}, "spread_in_decades": 9.1, "rate_over_that_with_D_for_every_moving_H": 6.4}, "reverse at 400 °C": {"log10_per_second": {"HSE06": -5.4, "HISS": -7.8, "LC-ωPBE": -8.3, "r²SCAN": -5.4, "r²SCAN+rVV10": -5.3, "RPBE": -2.9}, "spread_in_decades": 5.4, "rate_over_that_with_D_for_every_moving_H": 3.0}}, "electrons_in_HSE06": {"gap of 4H-SiC, eV": 3.13, "start": {"iao_charges": {"H283": 0.0, "H284": 0.01, "C181": -0.69}, "hirshfeld_spins": {"C181": 0.68, "C160": 0.11}, "localised orbitals over the valence edge of 4H-SiC": [{"eV": 0.87, "spin": "up", "filling": 1.0, "largest_shares": {"C181": 0.5, "C160": 0.19}}, {"eV": 3.79, "spin": "down", "filling": 0.0, "largest_shares": {"C181": 0.23, "Si175": 0.05, "Si176": 0.05, "Si178": 0.05}}]}, "top": {"iao_charges": {"H283": 0.07, "H284": -0.03, "C181": -0.71}, "hirshfeld_spins": {"C181": 0.39, "H284": 0.3, "H283": 0.07, "C160": 0.06}, "localised orbitals over the valence edge of 4H-SiC": [{"eV": 1.12, "spin": "up", "filling": 1.0, "largest_shares": {"C181": 0.29, "H284": 0.26, "C160": 0.12, "H283": 0.1}}, {"eV": 3.59, "spin": "down", "filling": 0.0, "largest_shares": {"H284": 0.13, "C181": 0.12, "Si175": 0.05, "Si176": 0.05}}]}, "end": {"iao_charges": {"H283": 0.2, "H284": -0.1, "C181": -0.67}, "hirshfeld_spins": {"C181": 0.64}, "localised orbitals over the valence edge of 4H-SiC": [{"eV": 0.22, "spin": "up", "filling": 1.0, "largest_shares": {"C181": 0.52}}, {"eV": 3.2, "spin": "down", "filling": 0.0, "largest_shares": {"C181": 0.39, "Si175": 0.07, "Si176": 0.06}}]}}, "ends_in_HSE06": {"start": [{"atom": "H283", "bonds_angstrom": {"H284": 0.744}}, {"atom": "H284", "bonds_angstrom": {"H283": 0.744}}, {"atom": "C181", "bonds_angstrom": {"Si178": 1.986, "Si175": 1.988, "Si176": 1.994}, "bond_angles_degrees": [84.7, 85.5, 85.6]}], "end": [{"atom": "H283", "bonds_angstrom": {"C181": 1.079}}, {"atom": "H284", "bonds_angstrom": {"Si178": 1.483}}, {"atom": "C181", "bonds_angstrom": {"H283": 1.079, "Si175": 1.921, "Si176": 1.923}, "bond_angles_degrees": [88.2, 135.6, 136.0]}]}, "near_atoms_in_HSE06_angstrom": {"start": {"H284": [0.95, 1.14, -0.24], "H283": [0.81, 0.41, -0.19], "C181": [-1.14, -0.61, -1.89], "O244": [-1.14, -1.21, 1.56], "O247": [-0.91, 1.5, 1.78], "Si203": [-1.17, 0.08, 2.53], "O281": [2.78, -0.41, 1.38], "Si178": [0.37, -0.2, -3.12], "O277": [-0.31, 2.96, -1.49], "Si200": [-1.24, -2.82, 1.42], "O226": [3.26, -0.53, -1.3], "Si211": [3.65, 0.13, 0.13], "O224": [-3.58, 0.28, 0.7], "H183": [2.53, 2.15, -1.62], "Si176": [-2.23, 0.45, -3.18], "Si175": [-1.5, -2.15, -3.1], "O278": [-2.41, -3.22, 0.37], "O264": [3.7, 1.75, 0.12], "C153": [0.97, 1.53, -3.66], "C152": [1.82, -1.38, -3.55], "C160": [-1.11, -0.66, -4.12], "Si171": [2.68, 2.07, -3.07], "Si205": [-4.66, -0.09, -0.44], "O230": [-4.33, -1.37, -1.37], "C159": [-0.26, -3.55, -3.54], "C158": [-4.04, 0.08, -3.7], "C157": [-3.23, -2.83, -3.59], "Si170": [-4.5, -1.59, -3.0]}, "top, those over 0.1 Å from the start": {"H284": [0.0, 0.0, 0.0], "H283": [-0.59, -0.29, -0.61], "C181": [-1.05, -0.56, -1.88], "O244": [-1.24, -1.25, 1.7], "Si203": [-1.23, 0.09, 2.61]}, "end, those over 0.1 Å from the start": {"H284": [0.48, -0.09, -1.65], "H283": [-1.9, -0.78, -0.61], "C181": [-1.95, -0.82, -1.69], "Si178": [0.59, -0.12, -3.13], "Si176": [-2.3, 0.43, -3.1], "Si175": [-1.58, -2.14, -3.03], "C153": [1.02, 1.6, -3.73], "C160": [-1.02, -0.62, -3.92], "O230": [-4.51, -1.4, -1.38]}}, "other_routes_in_r²SCAN": ["It came to the given one's energies again."], "run_times": ["r²SCAN relaxation in our DFT code (282 atoms): 48 s on 16 vCPUs (AMD EPYC).", "r²SCAN single point with a search for lower states in our DFT code, 5 runs (281 to 283 atoms): 100 to 237 s each on 16 vCPUs (AMD EPYC, Intel Xeon).", "sketches of the reaction's routes from a model of springs: 6 s on 2 vCPUs (AMD EPYC).", "searches for saddles and their ends with a learned potential, and not DFT (283 atoms): 150 s on one shared H100.", "r²SCAN single point in our DFT code, 2 runs (283 atoms): 51 to 85 s each on 16 vCPUs (AMD EPYC, Intel Xeon).", "r²SCAN relaxation of a reaction's end in our DFT code, 5 runs (281 to 283 atoms): 110 to 417 s each on 16 vCPUs (AMD EPYC, Intel Xeon).", "r²SCAN elastic band in our DFT code, 2 runs (283 atoms): 2,287 to 3,064 s each on 16 vCPUs (Intel Xeon).", "HSE06 relaxation in our DFT code (282 atoms): 221 s on 16 vCPUs (AMD EPYC).", "HSE06 single point with a search for lower states in our DFT code, 5 runs (281 to 283 atoms): 29 to 39 s each on one H200.", "HSE06 relaxation of a reaction's end in our DFT code, 3 runs (281 to 283 atoms): 15 to 18 s each on one H200.", "HSE06 elastic band in our DFT code (283 atoms): 200 s on one H200.", "HISS single point with a search for lower states in our DFT code, 5 runs (281 to 283 atoms): 44 to 66 s each on one H200.", "RPBE single point with a search for lower states in our DFT code, 5 runs (281 to 283 atoms): 89 to 121 s each on 16 vCPUs (AMD EPYC).", "r²SCAN+rVV10 single point with a search for lower states in our DFT code, 5 runs (281 to 283 atoms): 80 to 319 s each on 16 vCPUs (AMD EPYC, Intel Xeon).", "LC-ωPBE single point with a search for lower states in our DFT code, 5 runs (281 to 283 atoms): 58 to 95 s each on one H200.", "r²SCAN displacements of hydrogen in our DFT code, 3 runs (283 atoms): 414 to 1,155 s each on 16 vCPUs (AMD EPYC, Intel Xeon)."]}